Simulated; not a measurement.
{"formula": "Na2Mo2O7", "space_group": "Cmce", "property": "orbital make-up of the electronic states", "method": {"name": "r²SCAN, with Löwdin's projections of the states", "program": "our DFT code", "known_error": "In our tests on 61 crystals, our DFT code and VASP agreed within 0.05 eV on a centre and 1 point on a share nine times in ten, but another choice of orbitals often changes a share by 10 to 60% of itself, and typically moves a centre by 0.1 eV, or by 0.3 for an early metal's d and 0.7 for a metal's p."}, "notes": ["Our DFT code projects the states on free atoms' orbitals, made orthogonal by Löwdin's method, and our own script averages over energy, so counts and shares are approximate.", "A shell's centre is the mean energy of the middle 80% of its filled states, over all its element's atoms, and its marks are the means around their 10% and 90% points. Its count includes its share of the bonds, so a formally empty shell has one too.", "What a shell has below the lowest energy that is counted, as in the 2s bands of N, O and F, is left out, so its count can be short.", "Energies are from the valence-band top, and states are counted down to −12 eV. A shell may have gaps between its marks, so its centre is a mean and needn't be a level. Weight in a distant band can pull a mark far out, and the centre too.", "The shares of the highest filled and the lowest empty state are means over any states that are degenerate with them. Those within 0.3 eV can differ, since a flatter band nearby can outweigh that state.", "The rest of the states lies in shells that aren't named, such as most elements' outer s, or in no orbital, as between the atoms. Most metals' empty p shells aren't projected on, so their neighbours' counts and shares take in part of that weight.", "The remaining notes are on the crystal's structure and ground state.", "In a wide-gap oxide of Ti, V, Nb, Ta, Mo or W, the gap in r²SCAN is typically 0 to 15% below the measured edge of absorption, by our tests."], "caution": "The crystal's structure or ground state is in some doubt; see the notes after the results.", "values": {"filled_shells": {"Mo 4d": {"electrons_per_atom": 3.4, "centre_eV": -3.48, "lower_mark_eV": -4.6, "upper_mark_eV": -2.3}, "O 2p": {"electrons_per_atom": 4.8, "centre_eV": -1.75, "lower_mark_eV": -4.1, "upper_mark_eV": -0.3}}, "shares_within_0.3_eV_of_the_valence_band_top_percent": {"O 2p": 98, "Mo 4d": 1, "the rest": 2}, "shares_within_0.3_eV_of_the_conduction_band_bottom_percent": {"Mo 4d": 63, "O 2p": 31, "the rest": 6}, "shares_of_the_highest_filled_state_percent": {"O 2p": 98, "the rest": 1}, "shares_of_the_lowest_empty_state_percent": {"Mo 4d": 65, "O 2p": 27, "the rest": 8}}, "structure": {"cell": {"a": 7.178, "b": 11.849, "c": 14.745}, "sites": [["Na", "8d", 0.2475, 0, 0], ["Na", "8f", 0, 0.1775, 0.1552], ["Mo", "8e", 0.25, 0.416, 0.25], ["Mo", "8f", 0, 0.2473, 0.9159], ["O", "8f", 0, 0.1243, 0.7184], ["O", "8f", 0, 0.1233, 0.4714], ["O", "8f", 0, 0.1394, 0.9981], ["O", "16g", 0.2001, 0.0063, 0.1619], ["O", "16g", 0.2015, 0.2334, 0.8455]], "relaxed_in": "r²SCAN", "starting_structure": "a calculated one from the Materials Project"}, "ground_state": {"method": "r²SCAN", "program": "our DFT code", "energy_above_hull_meV_per_atom": 0, "magnetic_order": "none"}, "notes_on_the_results": {"notes": ["The remaining notes are on the crystal's structure and ground state.", "Learned potentials relaxed some other structures of this formula and put them higher, and DFT didn't calculate them, so one may still be lower."]}, "run_times": {"this_property": ["Our DFT code, r²SCAN single point with density of states (44 atoms, 48 k-points, 324-point k-mesh for the density of states): 86 s on 16 vCPUs (AMD EPYC)."]}}